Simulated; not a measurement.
{"property": "binding of a point defect to a dislocation", "host": "Si", "host_structure": "diamond-cubic", "dislocation": "Frank partial of vacancy type", "burgers_vector": "1/3⟨111⟩, 3.14 Å long", "line": "⟨110⟩", "fault_plane": "{111}", "form": "5/7 ring, with every atom fourfold (rings as seen along the line), which in r²SCAN lies 0.07 eV/Å above the lowest form found", "defect": "Rh in place of Si", "series": ["Substitutes for Si, and its vacancy, at the Frank partial of vacancy type in Si, by defect", "Rh in place of Si at the dislocations of Si, by dislocation", "Substitutional Rh at the Frank partial of vacancy type in diamond-cubic elements, by host"], "definition": "The defect's energy in the perfect crystal less that at its best place found at the core, each over the same cell without it, so that a positive value means attraction. The defect is defined by the atoms added and removed, and may take any shape. The main value has the Fermi level at the middle of each method's own gap, and on each side the charge that HSE06 makes stable there, among those found. The cores' own bands keep their filling.", "cell": "A periodic cell of 616 atoms, 15.4 Å long along the line, has two straight dislocations of opposite sign, joined by a ribbon of intrinsic stacking fault. Each lies 16 Å from the nearest other, and the cell was strained to cancel its mean stress, except along the line. One dislocation takes the defect.", "method": "Plane-wave PAW DFT in our DFT code, at 0 K, with no vibrations or spin–orbit coupling. Every run has a cutoff of 330 eV (the middle of its fade, and below the program's default for many elements) and Gaussian smearing of 0.01 eV. r²SCAN relaxed the structures, at its own lattice. The values in HSE06 and a dielectric-dependent r²SCAN hybrid (8.5% exact exchange, which is 1/ε∞ in r²SCAN) are single points on those. Each supercell's energy follows our DFT code's search for lower electronic states, magnetic ones included. The reference is a perfect supercell of 576 atoms with the same length along the line. Forces are under 0.02 eV/Å, at the k-point (¼, ¼, ¼). Charged cells have Kumagai and Oba's correction, with r²SCAN's static permittivity (a mean of 11.7), and the two cells are aligned by the potential at the atoms farthest from the cores. A charge counts only where our own test finds its carriers bound to the defect, and not spread through the cell or along a core. A carrier that only a hybrid's own relaxation would trap is missed.", "search": "At the core the learned potential PET-MAD made 65 relaxations, from unlike sites and from random leaps. At each charge of the main search another learned potential relaxed 45 starts. DFT relaxed 11 structures: the lowest of those and some sites picked for their strain or bonding, and at other charges its own lowest. The perfect crystal was searched likewise, with 3 in DFT.", "known_errors": "This kind of calculation missed its small check against measurements. In Si, r²SCAN binds neutral O 44% and neutral B 90% more strongly than measured, and neutral Au 53% more weakly, though measurements average over sites. A weaker check of sites, mostly against images of nitride alloys, passed with 9 of 10: in eight cases in GaN, AlN and diamond (four from one experiment) r²SCAN puts the solute on the observed side of the core, as its size alone would, and in GaN it picks the dislocation that gathers more Al, but not the one that gathers more Mg. Binding energies in other hosts, and the charge levels, are unchecked. In 15 repeats, a cell with 1.8 times the atoms changed r²SCAN's binding by 0.025 eV (3%) on average, and by up to 0.08 eV (20%) for a charged dopant in GaAs. In 5, a longer line changed it by 0.016 eV (1%) on average. In 29 random cases, two searches from different seeds, one twice as wide and neither with exchanges of atoms, gave main values within 0.05 eV in 25. For a vacancy and an interstitial in SiC they differed by 0.6 and 0.7 eV (19 and 66%). In 6 cases the energy at some charge differed by over 0.1 eV, so the other charges and the levels are less sure. On 67 bindings in 14 semiconductors, r²SCAN in VASP differed by 0.024 eV (2%) on average, and at most by 0.18 eV (43%), for Cu in InP. That leaves out five in which VASP ended in another spin state, and those in which it gave no value. In 58 tests of r²SCAN, PBEsol and RPBE on small cells, these settings gave forces within 0.5% of those at 600 eV with the default cores.", "charge": {"at_the_core": 0, "in_the_perfect_crystal": 1}, "binding_energy_eV": {"r²SCAN": 1.42, "HSE06": 1.61, "dielectric-dependent r²SCAN hybrid": 1.51}, "agreement": "All find attraction. They span 0.19 eV, or 13% of their mean size.", "by_charge": {"+1": {"r²SCAN at the core": "5 Si at 2.26–2.63 Å, 0.0 μB", "r²SCAN in the perfect crystal": "4 Si at 2.33 Å, 0.0 μB", "binding_eV": {"r²SCAN": 1.22, "HSE06": 1.39}}, "0": {"r²SCAN at the core": "5 Si at 2.26–2.63 Å, 1.0 μB", "r²SCAN in the perfect crystal": "4 Si at 2.31–2.33 Å, 1.0 μB", "binding_eV": {"r²SCAN": 1.46, "HSE06": 1.62}}, "−1": {"r²SCAN at the core": "5 Si at 2.26–2.60 Å, 0.0 μB", "r²SCAN in the perfect crystal": "4 Si at 2.29–2.30 Å, 0.0 μB", "binding_eV": {"r²SCAN": 1.67, "HSE06": 1.76}}}, "charge_levels": {"about": "Transitions between the charges that count, in eV above the perfect crystal's valence edge, so with no shallow, hydrogen-like ones. HSE06 has only the charges that r²SCAN makes stable in or near its gap, at the core or in the crystal. The core's are given only within the window in which the clean core stays neutral, as judged by the clean array's bands and by opening a bond to trap two carriers.", "r²SCAN": {"crystal's_gap": 0.77, "in_the_perfect_crystal": {"+1/0": 0.43, "0/−1": 0.72}, "window": [0.15, 0.54], "at_the_core": {"+1/0": 0.19}, "binding_eV_with_the_Fermi_level_at_the_window's_ends": [1.22, 1.49]}, "HSE06": {"crystal's_gap": 1.15, "in_the_perfect_crystal": {"+1/0": 0.59, "0/−1": 0.88}, "window": [0.17, 0.92], "at_the_core": {"+1/0": 0.35, "0/−1": 0.74}, "binding_eV_with_the_Fermi_level_at_the_window's_ends": [1.39, 1.76]}}, "by_place": {"about": "r²SCAN's binding at each unlike place that it relaxed, with the charge 0 there and in the perfect crystal.", "columns": ["x from the core's middle (Å)", "y", "the clean site's volume (% over the crystal's)", "nearest atoms", "binding (eV)"], "rows": [[-0.2, 1.1, -5.0, "5 Si at 2.26–2.63 Å", 1.46], [0.3, -0.1, -3.4, "6 Si at 2.36–2.59 Å", 1.29], [-2.3, 1.0, -10.0, "6 Si at 2.32–2.57 Å", 0.86], [2.5, 2.5, 9.8, "4 Si at 2.30–2.51 Å", 0.5], [-7.4, 10.8, 0.2, "4 Si at 2.29–2.36 Å", 0.15, "between the dislocations"]]}, "structures_in_r²SCAN": {"about": "Of the main states. Atoms are given in Å from the guest, with z along the line, and at the core y normal to {111}. The crystal's nearest neighbours are 2.36 Å apart. A Löwdin charge depends on its basis, and suits only a comparison of the two places.", "clean_core": {"period_ang": 3.85, "in_7.70_ang_of_line": {"rings_of_3_4_5_or_7_atoms": {"5": 4, "7": 6}, "atoms_without_their_four_usual_neighbours": {}}, "shortest_and_longest_bonds_ang": {"Si–Si": [2.26, 2.56]}, "least_and_greatest_bond_angle_deg": [85, 134]}, "at_the_core": {"ang_from_the_core's_middle": 1.1, "side": "level with its middle", "clean_site's_Voronoi_volume_percent_over_the_crystal's": -5.0, "clean_site's_neighbours": {"Si": 4}, "electron's_potential_energy_at_the_clean_site_over_the_far_atoms'_eV": 0.25, "nearest_atoms": "5 Si at 2.26–2.63 Å", "ang_off_its_site": 0.63, "host_atoms_that_moved_over_0.3_bonds": 0, "Lowdin_charge_e": 0.2, "moment_added_to_the_cell_muB": 1.0, "guest's_Hirshfeld_moment_muB": 0.17, "atoms": ["Rh 0.00 0.00 0.00", "Si -0.18 -1.12 -1.96", "Si -0.66 2.23 -0.29", "Si -2.37 -0.04 -0.19", "Si 0.05 -1.33 2.01", "Si 1.77 -1.84 -0.62", "Si 1.73 2.40 -0.46", "Si 3.05 -0.99 1.26", "Si 2.85 1.51 1.45", "Si -2.70 -2.34 -0.27", "Si -1.61 -2.95 1.69", "Si -0.54 0.01 3.85", "Si -1.53 3.23 1.66", "Si -0.72 0.09 -3.92", "Si 2.84 -1.00 -2.64", "Si 2.83 1.51 -2.44", "Si -1.62 -2.96 -2.23", "Si -3.70 0.55 1.66", "Si -1.54 3.26 -2.22", "Si 1.99 -2.11 3.09"]}, "in_the_perfect_crystal": {"nearest_atoms": "4 Si at 2.33 Å", "ang_off_its_site": 0.0, "host_atoms_that_moved_over_0.3_bonds": 0, "Lowdin_charge_e": 0.17, "moment_added_to_the_cell_muB": 0.0, "charge_correction_eV": 0.06, "atoms": ["Rh 0.00 0.00 0.00", "Si -2.19 -0.78 0.00", "Si 0.00 2.33 0.00", "Si 1.10 -0.78 1.90", "Si 1.10 -0.78 -1.90", "Si -1.11 3.12 1.93", "Si -3.32 0.01 1.93", "Si -1.12 3.12 -1.93", "Si 2.23 3.12 0.00", "Si -0.01 0.01 3.84", "Si 3.33 0.01 1.91", "Si -3.32 0.01 -1.93", "Si 3.33 0.01 -1.91", "Si -2.20 -3.15 0.00", "Si 1.10 -3.15 1.91", "Si -0.01 0.01 -3.84", "Si 1.10 -3.15 -1.91"]}}, "run_times": ["r²SCAN relaxation of the host alone in the dipole's cell, with a search for lower electronic states, in our DFT code (616 atoms): 462 s on 32 vCPUs (AMD EPYC).", "a search of a defect's sites and shapes, with the learned potential PET-MAD, 2 runs (576 to 616 atoms): 221 to 324 s each on 16 vCPUs (AMD EPYC, Intel Xeon).", "r²SCAN relaxation of the defect in the dipole's cell, with a search for lower electronic states, in our DFT code, 11 runs (616 atoms): 51 to 71 s each on one H100.", "relaxations with a learned potential, and not DFT, 6 runs (576 to 616 atoms): 4 to 15 s each on one shared H100.", "HSE06 single point of the defect in the dipole's cell, with a search for lower electronic states, in our DFT code, 3 runs (616 atoms): 64 to 68 s each on one H100.", "HSE06 single point of the host alone in the dipole's cell, with a search for lower electronic states, in our DFT code (616 atoms): 51 s on one H200.", "r²SCAN relaxation of carriers that the clean core traps, in the dipole's cell, with a search for lower electronic states, in our DFT code, 2 runs (616 atoms): 401 to 707 s each on 32 vCPUs (AMD EPYC).", "dielectric-dependent r²SCAN hybrid single point of the defect in the dipole's cell, with a search for lower electronic states, in our DFT code (616 atoms): 94 s on one H100.", "dielectric-dependent r²SCAN hybrid single point of the host alone in the dipole's cell, with a search for lower electronic states, in our DFT code (616 atoms): 67 s on one H200.", "r²SCAN relaxation of the host alone in the perfect supercell, with a search for lower electronic states, in our DFT code (576 atoms): 321 s on 32 vCPUs (AMD EPYC).", "r²SCAN relaxation of the defect in the perfect supercell, with a search for lower electronic states, in our DFT code, 3 runs (576 atoms): 690 to 1,535 s each on 32 vCPUs (AMD EPYC, Intel Xeon).", "HSE06 single point of the defect in the perfect supercell, with a search for lower electronic states, in our DFT code, 3 runs (576 atoms): 50 to 73 s each on one H200.", "HSE06 single point of the host alone in the perfect supercell, with a search for lower electronic states, in our DFT code (576 atoms): 47 s on one H100.", "dielectric-dependent r²SCAN hybrid single point of the defect in the perfect supercell, with a search for lower electronic states, in our DFT code (576 atoms): 66 s on one H200.", "dielectric-dependent r²SCAN hybrid single point of the host alone in the perfect supercell, with a search for lower electronic states, in our DFT code (576 atoms): 56 s on one H200."]}